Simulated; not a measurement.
{"formula": "Hf2TiNi2Pd2As4", "space_group": "Pm", "property": "Bader charges", "method": {"name": "r²SCAN, with Bader's analysis of the density", "program": "our DFT code", "known_error": "In our tests on over 100 crystals, our DFT code's and VASP's mean charges of an element differed by 0.01 e in the median, and by about 0.3 e at most, in perchlorates, where our DFT code's match a calculation with all the electrons."}, "notes": ["Sites are numbered by element in the order of the structure's list, and are given only where an element's atoms differ by 0.05 e or more.", "A Bader charge is not an oxidation state: in a salt it's usually smaller, and in an alloy it also counts how the atoms share the space.", "Our own script averages the atoms' charges, and gives any maximum of the density on a bond between two like atoms of a non-metal or metalloid to those atoms.", "Electrons between the atoms, as in an electride, count as an atom's unless the density has a maximum there.", "The values leave out spin–orbit coupling."], "caution": "The crystal's structure or ground state is in some doubt; see the notes after the results.", "values": {"mean_charges_e": {"Hf": 1.73, "Ti": 1.44, "Ni": -0.22, "Pd": -0.5, "As": -0.86}, "charges_of_unlike_sites_e": {"Hf1": 1.7, "Hf2": 1.76, "Pd1": -0.43, "Pd2": -0.57, "As1": -0.7, "As2": -0.81, "As3": -1.11, "As4": -0.83}, "mean_basin_volumes_Å3": {"Hf": 13.3, "Ti": 10.6, "Ni": 12.4, "Pd": 18.2, "As": 20.5}}, "structure": {"cell": {"a": 6.434, "b": 3.811, "c": 7.36, "beta": 90.62}, "sites": [["Hf", "1a", 0, 0, 0], ["Hf", "1b", 0.0766, 0.5, 0.6119], ["Ti", "1a", 0.5107, 0, 0.1254], ["Ni", "1a", 0.9154, 0, 0.3606], ["Ni", "1b", 0.1549, 0.5, 0.2498], ["Pd", "1a", 0.3935, 0, 0.7338], ["Pd", "1b", 0.6944, 0.5, 0.871], ["As", "1a", 0.2982, 0, 0.4061], ["As", "1a", 0.7874, 0, 0.6613], ["As", "1b", 0.2931, 0.5, 0.9508], ["As", "1b", 0.7757, 0.5, 0.2146]], "relaxed_in": "r²SCAN", "starting_structure": "a calculated one from the Open Quantum Materials Database"}, "ground_state": {"method": "r²SCAN", "program": "our DFT code", "energy_above_hull_meV_per_atom": 0, "magnetic_order": "none"}, "notes_on_the_results": {"notes": ["The remaining notes are on the crystal's structure and ground state.", "The ground state's bands, in r²SCAN, touch or overlap only slightly, and that functional can close a real gap."]}, "run_times": {"this_property": ["Our DFT code, r²SCAN single point with Bader charges (11 atoms, 480 k-points): 31 s on 16 vCPUs (AMD EPYC)."]}}